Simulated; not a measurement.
{"formula": "Sc10Ga3Sb3", "space_group": "P-62m", "property": "electric field gradients and quadrupole couplings", "method": {"name": "r²SCAN", "program": "dft", "known_error": "In our tests on 74 crystals, none a known magnet or with a U, 83 quadrupole couplings lay typically 10% from the measured ones, but small ones can be far off, and in four salts with nearly degenerate d orbitals Fe's Mössbauer splittings were mostly 1.6 to 3 times too large."}, "notes": ["The gradients are for atoms at rest. Vzz is the tensor's principal value of largest size. A coupling is the size of eQVzz/h, for the isotope's tabulated quadrupole moment Q (Stone, IAEA, INDC(NDS)-0833, 2021). A site's number counts its element's sites in the structure's order.", "Spin–orbit coupling is left out, which can move the gradients at and beside Sb. In our tests it moved some heavy elements' by next to nothing, and Bi's in Bi₂Se₃ by over half.", "The gradients are those of the magnetic state, whose order, uneven filling of the orbitals or slight distortion can give a site a gradient or an asymmetry that the structure's symmetry forbids. Where it makes a site's atoms differ, the largest is given. An NQR line leaves out the hyperfine field of that order, which would split it."], "caution": "Some of these results are doubtful; see the notes after them.", "values": {"sites": {"Sc1": {"Vzz_1e21_V_per_m2": -3.36, "asymmetry": 0.75, "isotope": "45Sc", "quadrupole_coupling_size_MHz": 17.9, "highest_NQR_line_MHz": 3.6}, "Sc2": {"Vzz_1e21_V_per_m2": -0.76, "asymmetry": 0.13, "isotope": "45Sc", "quadrupole_coupling_size_MHz": 4.06, "highest_NQR_line_MHz": 0.869}, "Sc3": {"Vzz_1e21_V_per_m2": -0.47, "asymmetry": 0.0, "isotope": "45Sc", "quadrupole_coupling_size_MHz": 2.49, "highest_NQR_line_MHz": 0.534}, "Ga": {"Vzz_1e21_V_per_m2": 6.68, "asymmetry": 0.35, "isotope": "69Ga", "quadrupole_coupling_size_MHz": 27.6, "highest_NQR_line_MHz": 14.1}, "Sb": {"Vzz_1e21_V_per_m2": 11.0, "asymmetry": 0.14, "Vzz_axis": "along c", "isotope": "121Sb", "quadrupole_coupling_size_MHz": 145, "highest_NQR_line_MHz": 43.2}}}, "structure": {"cell": {"a": 8.205, "c": 6.008}, "sites": [["Sc", "3f", 0.2393, 0, 0], ["Sc", "3g", 0.7636, 0, 0.5], ["Sc", "4h", "1/3", "2/3", 0.238], ["Ga", "3f", 0.6086, 0, 0], ["Sb", "3g", 0.3977, 0, 0.5]], "relaxed_in": "r²SCAN", "starting_structure": "a calculated one, made by putting other elements into a structure from the Materials Project or the Crystallography Open Database and relaxing it with the learned potential PET-OMat"}, "ground_state": {"method": "r²SCAN", "program": "dft", "energy_above_hull_meV_per_atom": 0, "magnetic_order": "ferromagnetic", "kind_of_order_is_decided_in_this_method": false}, "notes_on_the_results": {"notes": ["By Löwdin's projections, Sb's p orbital along the axis of Vzz holds 1.27 electrons, and the two across it 1.36 each on average. These counts move charge from anions to cations, so they compare only between sites with like neighbours, and to about 0.03 electron. In our tests an imbalance of under 0.2 electron followed the gradient poorly.", "At Sc1, Sc2, Sc3 and Ga, a coarser mesh of k-points may change the gradient by up to a quarter, or by 0.04 × 10²¹ V/m² where it is small.", "The remaining notes are on the crystal's structure and ground state.", "The magnetic order is undecided, since the lowest states are too close to rank with confidence. DFT often gives a metal weak moments that the real one lacks, so this one's may not be real."]}, "run_times": {"this_property": ["r²SCAN single point with electric field gradients, 2 runs (16 atoms, spin-polarised): 58 s (288 k-points) and 1.7 min (704 k-points) on 16 vCPUs (AMD EPYC).", "r²SCAN single point (16 atoms, 288 k-points, spin-polarised): 79 s on 16 vCPUs (AMD EPYC).", "Together these used 64 vCPU-minutes."]}}